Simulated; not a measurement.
{"formula": "C6H6NO6PZn", "space_group": "P2_1/m", "property": "relaxed structure and formation energy", "method": {"name": "r²SCAN+rVV10", "program": "dft", "known_error": "On molecular and organic crystals with hydrogen in our tests, none with a Hubbard U, it put 14 formation energies 0.1 eV per atom below their measured enthalpies, and made volumes 5% too small, on average. Its competing phases and elements may have used any of our builds. Put on one zero, their energies agreed within 0.13 meV per atom in nine of ten, but about one magnetic run in fifty ended in another state."}, "notes": ["The hull is built from a list of measured and predicted phases of these elements, in the same method. Most of those were relaxed by a learned potential and then loosely by DFT, which in a few left the potential's cell as it was.", "The formation energy leaves out zero-point energy, which matters with so much hydrogen.", "An organic compound can lie far above the hull and still keep, since its bonds change only over high barriers.", "The groups are judged by their atoms' distances, and leave out bonds to metals.", "A label such as H1 counts that element's sites, in the structure's order.", "The formation energy is relative to N₂ molecules, H₂ molecules, hcp Zn, graphite, black P (measured enthalpies usually start from red P or else from white P, which lies higher) and O₂ molecules.", "Our list of phases has no other structure of this formula, so none was compared.", "The gap in r²SCAN+rVV10 is typically 20 to 30% too narrow, by our tests."], "structure": {"cell": {"a": 8.007, "b": 6.48, "c": 8.986, "beta": 114.75}, "sites": [["N", "2e", 0.0301, 0.25, 0.2396], ["H", "2e", 0.2091, 0.25, 0.6521], ["H", "2e", 0.4818, 0.25, 0.3302], ["H", "2e", 0.8073, 0.25, 0.7308], ["H", "2e", 0.9073, 0.25, 0.4002], ["H", "4f", 0.479, 0.6334, 0.8977], ["Zn", "2e", 0.7839, 0.25, 0.0281], ["C", "2e", 0.0386, 0.25, 0.3918], ["C", "2e", 0.1853, 0.25, 0.2167], ["C", "2e", 0.204, 0.25, 0.5296], ["C", "2e", 0.357, 0.25, 0.3495], ["C", "2e", 0.3661, 0.25, 0.5071], ["C", "2e", 0.5454, 0.25, 0.6537], ["P", "2e", 0.1629, 0.25, 0.0048], ["O", "2e", 0.5488, 0.25, 0.7916], ["O", "2e", 0.605, 0.25, 0.1455], ["O", "2e", 0.6911, 0.25, 0.6224], ["O", "2e", 0.9548, 0.25, 0.9022], ["O", "4f", 0.2613, 0.0588, 0.9853]], "relaxed_in": "r²SCAN+rVV10", "before_relaxation": {"source": "a measured one from the Crystallography Open Database", "space_group": "P2_1/m", "cell": {"a": 8.137, "b": 6.51, "c": 9.101, "beta": 115.66}, "sites": [["N", "2e", 0.0317, 0.25, 0.2371], ["H", "2e", 0.2142, 0.25, 0.6296], ["H", "2e", 0.462, 0.25, 0.3323], ["H", "2e", 0.788, 0.25, 0.7097], ["H", "2e", 0.937, 0.25, 0.4026], ["H", "4f", 0.4671, 0.6439, 0.8994], ["Zn", "2e", 0.7851, 0.25, 0.0248], ["C", "2e", 0.0437, 0.25, 0.3889], ["C", "2e", 0.1851, 0.25, 0.2163], ["C", "2e", 0.2096, 0.25, 0.5257], ["C", "2e", 0.3568, 0.25, 0.3487], ["C", "2e", 0.3682, 0.25, 0.5051], ["C", "2e", 0.5468, 0.25, 0.6522], ["P", "2e", 0.1597, 0.25, 0.0048], ["O", "2e", 0.5514, 0.25, 0.7867], ["O", "2e", 0.6097, 0.25, 0.1407], ["O", "2e", 0.6895, 0.25, 0.6224], ["O", "2e", 0.9555, 0.25, 0.9041], ["O", "4f", 0.255, 0.0603, 0.9858]]}}, "values": {"formation_energy_eV_per_atom": -0.84, "energy_above_hull_meV_per_atom": 183, "cohesive_energy_eV_per_atom": 5.0, "band_gap_eV": 2.74, "gap_is_direct": false, "least_direct_gap_eV": 2.88, "density_g_per_cm3": 2.23, "volume_Å3_per_atom": 10.08, "magnetic_order": "none", "covalent_groups_of_non_metals_per_formula_unit": {"C6H4NO5P": 1, "H2O": 1}, "dimensions_of_bonding": 2, "is_polar": false, "nearest_neighbours_Å": {"H–O": 0.98, "H–C": 1.08, "C–O": 1.23, "N–C": 1.34, "C–C": 1.38, "P–O": 1.52, "Zn–O": 2.03}, "neighbours": {"N": "2 C at 1.34 Å (120° apart) and 1 Zn at 2.09 Å", "H1, H2 and H4": "1 C at 1.08 to 1.09 Å", "H3": "1 O at 1.03 Å, facing 1 O at 1.50 Å (O–H···O 170°)", "H5": "1 O at 0.98 Å, facing 1 O at 1.96 Å (O–H···O 143°)", "Zn": "5 O at 2.03 to 2.17 Å and 1 N at 2.09 Å [ZnO₅N octahedron, angles 83 to 98°]", "C1": "1 H at 1.09 Å, 1 N at 1.34 Å and 1 C at 1.38 Å (N–C–C 122°)", "C2": "1 N at 1.34 Å, 1 C at 1.39 Å (N–C–C 121°) and 1 P at 1.84 Å", "C3 and C4": "1 H at 1.08 Å and 2 C at 1.38 to 1.39 Å (C–C–C 118 to 119°)", "C5": "3 C (2 at 1.39 and 1 at 1.49 Å)", "C6": "2 O at 1.23 and 1.31 Å (125° apart) and 1 C at 1.49 Å", "P": "3 O (2 at 1.52 and 1 at 1.53 Å) and 1 C at 1.84 Å", "O1": "1 C at 1.23 Å and 1 Zn at 2.17 Å (C–O–Zn 129°)", "O2": "2 H at 0.98 Å (101° apart) and 1 Zn at 2.10 Å", "O3": "1 H at 1.03 Å and 1 C at 1.31 Å", "O4": "1 H at 1.50 Å (bonded to another atom), 1 P at 1.53 Å and 1 Zn at 2.11 Å (P–O–Zn 118°)", "O5": "1 P at 1.52 Å and 1 Zn at 2.03 Å (P–O–Zn 136°)"}, "lowest_mixture_of_other_formulas": [{"formula": "C", "share_of_atoms": 0.262}, {"formula": "NH4H2PO4", "space_group": "Fdd2", "share_of_atoms": 0.25, "formation_energy_eV_per_atom": -1.296, "structure_is_from": "the Materials Project"}, {"formula": "NH4ZnPO4", "space_group": "P6_3", "share_of_atoms": 0.229, "formation_energy_eV_per_atom": -1.46}, {"formula": "Zn3(PO4)2·8H2O", "space_group": "C2/m", "share_of_atoms": 0.11, "formation_energy_eV_per_atom": -1.472, "structure_is_by_analogy": true}, {"formula": "ZnCO3", "space_group": "R-3c", "share_of_atoms": 0.089, "formation_energy_eV_per_atom": -1.623, "structure_is_from": "the Materials Project"}, {"formula": "NH4HCO3", "space_group": "Pccn", "share_of_atoms": 0.059, "formation_energy_eV_per_atom": -0.965, "structure_is_from": "the Materials Project"}], "energy_above_that_mixture_meV_per_atom": 183}, "measured": ["Measured at an unlisted temperature: a = 8.137 Å, b = 6.510 Å, c = 9.101 Å and β = 115.66° (Yang et al., Dalton Transactions, 2007; COD 7006058). The relaxed volume is 2.6% smaller. In the measured cell, the relaxed fractional coordinates put every atom but H within 0.07 Å of its measured place, and every H within 0.24 Å. A measured place of H is often rough, above all where it was found with X-rays, which hardly see H and put it too near the atom that it is bonded to.", "Measured: volume 10.35 Å³/atom (293 K, diffraction)."], "notes_on_the_results": {"notes": ["DFT reaches this structure both by itself and after a learned potential has taken the relaxation's first steps. No distortion of lower symmetry was looked for, except any that an order of spins or orbitals brings, so the crystal may be unstable against one.", "Through its 1 N and 5 O, Zn shares corners with 3 P. Through its 3 O, P shares corners with 3 Zn. That count leaves out C.", "The strongest bonds, judged by their lengths, form layers, and the shortest contact between those is H–O at 1.96 Å. Between atoms other than H it is O–O at 2.80 Å.", "The relaxed crystal is itself among the listed phases, and the Materials Project or the COD lists a sample in its space group.", "No moments survive from a start with parallel spins.", "The band gap is indirect, from the zone-boundary point k = (0.5, 0.5, −0.5) to a point near k = (0.28, 0, 0.17). The least direct gap lies at a point near k = (0.17, 0.47, −0.06). Here k is in the reciprocal axes of the conventional cell."]}, "run_times": {"relaxation_and_ground_state": ["The learned potential PET-MAD, first guess at the structure, which DFT may not use (42 atoms): 22 s on 4 vCPUs (AMD EPYC).", "r²SCAN+rVV10 single point, 2 runs (42 atoms, 24 k-points, spin-polarised): 12 to 15 s each on 16 vCPUs (AMD EPYC).", "r²SCAN+rVV10 relaxation, 4 runs (42 atoms): from 10 s (16 k-points, 3 steps) to 23 s (24 k-points, 12 steps) on 16 vCPUs (AMD EPYC), summing to 69 s.", "r²SCAN+rVV10 single point with band energies, 5 runs (42 atoms, 24 k-points): from 8 s (bands at 10 k-points) to 17 s (bands at 72 k-points) on 16 vCPUs (AMD EPYC), summing to 55 s.", "Together these used 42 vCPU-minutes."]}}